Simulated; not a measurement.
{"formula": "EuPt2As2", "space_group": "P4/nmm", "property": "orbital make-up of the electronic states", "method": {"name": "r²SCAN, with Löwdin's projections of the states", "program": "our DFT code", "known_error": "In our tests on 61 crystals, our DFT code and VASP agreed within 0.05 eV on a centre and 1 point on a share nine times in ten, but another choice of orbitals often changes a share by 10 to 60% of itself, and typically moves a centre by 0.1 eV, or by 0.3 for an early metal's d and 0.7 for a metal's p."}, "notes": ["Our DFT code projects the states on free atoms' orbitals, made orthogonal by Löwdin's method, and our own script averages over energy, so counts and shares are approximate.", "A shell's centre is the mean energy of the middle 80% of its filled states, over all its element's atoms, and its marks are the means around their 10% and 90% points. Its count includes its share of the bonds, so a formally empty shell has one too.", "Energies are from the Fermi level, and states are counted down to −12 eV, or −17 for Eu 5d, As 4s and As 4p. A shell may have gaps between its marks, so its centre is a mean and needn't be a level. Weight in a distant band can pull a mark far out, and the centre too.", "Densities of states are of both spins, and are converged to about 5%, except beside narrow peaks and in dips. Those at the Fermi level are averaged over about 0.1 eV, so beside a steep edge they take in its tail.", "The rest of the states lies in shells that aren't named, such as most elements' outer s, or in no orbital, as between the atoms. Most metals' empty p shells aren't projected on, so their neighbours' counts and shares take in part of that weight.", "The d shell of Eu is wide enough to take in part of the neighbours' states, so its weight in the filled states and at the Fermi level can be too high.", "These states are calculated without spin–orbit coupling, which would split Eu 4f and Pt 5d.", "The remaining notes are on the crystal's structure and ground state.", "r²SCAN puts Eu's filled 4f levels too high, which narrows the gap of a compound of divalent Eu or closes it, and its volume can be 5% too small.", "r²SCAN can choose the wrong magnetic order in a metal."], "values": {"filled_shells": {"Eu 5d": {"electrons_per_atom": 1.8, "centre_eV": null, "lower_mark_eV": null, "upper_mark_eV": -0.5}, "Eu 4f": {"electrons_per_atom": 6.8, "centre_eV": -0.42, "lower_mark_eV": -0.6, "upper_mark_eV": -0.3}, "Pt 5d": {"electrons_per_atom": 8.8, "centre_eV": -3.73, "lower_mark_eV": -5.8, "upper_mark_eV": -1.5}, "As 4s": {"electrons_per_atom": 1.6, "centre_eV": -11.74, "lower_mark_eV": -13.2, "upper_mark_eV": -4.2}, "As 4p": {"electrons_per_atom": 3.4, "centre_eV": -4.46, "lower_mark_eV": -6.8, "upper_mark_eV": -0.8}}, "states_at_the_fermi_level_per_eV_per_atom": 0.73, "mean_states_per_eV_per_atom_in_ranges_from_the_fermi_level": {"−1.5 to 0 eV": 1.42, "−0.3 to 0 eV": 1.15, "0 to 0.3 eV": 0.47, "0 to 1.5 eV": 0.35}, "shares_at_the_fermi_level_percent": {"Eu 4f": 30, "Pt 5d": 24, "As 4p": 24, "Eu 5d": 12, "As 4s": 4, "the rest": 6}, "states_at_the_fermi_level_per_eV_per_atom_of_its_element": {"Eu 5d": 0.42, "Eu 4f": 1.08, "Pt 5d": 0.44, "As 4s": 0.08, "As 4p": 0.44}}, "structure": {"origin_choice": 2, "cell": {"a": 4.464, "c": 9.817}, "sites": [["Eu", "2c", 0.25, 0.25, 0.2513], ["Pt", "2a", 0.75, 0.25, 0], ["Pt", "2c", 0.25, 0.25, 0.6186], ["As", "2b", 0.75, 0.25, 0.5], ["As", "2c", 0.25, 0.25, 0.8696]], "relaxed_in": "r²SCAN", "starting_structure": "a calculated one from the Materials Project"}, "ground_state": {"method": "r²SCAN", "program": "our DFT code", "energy_above_hull_meV_per_atom": 70, "magnetic_order": "antiferromagnetic"}, "notes_on_the_results": {"notes": ["Part of Eu 5d lies far down, among the s bands, which pull its lower mark down to −11.6 eV, and can pull its centre too, which comes out at −3.83 eV, so neither is given as a value.", "Within 1.5 eV of the Fermi level the density of states, per eV and atom and averaged over about 0.1 eV, is highest (4.83) at −0.45 eV. It stays above half of that from −0.58 to −0.28 eV. Within 1.5 eV of the Fermi level it is lowest (0.24) at +0.60 eV."]}, "run_times": {"this_property": ["Our DFT code, r²SCAN single point with density of states (20 atoms, 144 k-points, 847-point k-mesh for the density of states, spin-polarised): 1.9 min on 16 vCPUs (AMD EPYC)."]}}